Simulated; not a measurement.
{"formula": "Cu2HgGeS4", "space_group": "Pmn2_1", "property": "point defect", "of": {"defect": "Cu on Ge's site"}, "method": {"name": "r²SCAN supercell at one k-point, searched from several starting structures in PBEsol, corrected for its size, and set against HSE06's band edges", "program": "VASP 6.6.1, with our DFT code for the band edges and the permittivity, and pydefect 0.10.1 for the correction", "known_error": "This sort of defect wasn't checked systematically, but donors' levels deeper than 0.1 eV were 0.4 eV from measured ones on average, and anion vacancies' 0.6 eV; formation energies were 0.5 eV off for Schottky and Frenkel pairs, nearly all in halides, and a like calculation of neutral oxygen vacancies was 0.8 eV off."}, "notes": ["Charges from +1 to −3 were calculated, in a supercell of 64 atoms whose images lie 11.9 Å apart. There, at one mean-value k-point, away from Γ, VASP relaxed 14 defect structures with PBEsol, and then, with r²SCAN, the best at each charge that the defect held. A relaxation stops, often at its first step in the second functional, once it is predicted to gain under 4 meV more in the first or 8 meV in the second, and that gain is counted. One that runs out of steps may have up to 50 meV left. The size correction (after Kumagai and Oba) uses a static permittivity of 11.6 to 15.2 by axis, from our DFT code's perturbation theory with r²SCAN. That functional gives this crystal a direct gap of only 0.36 eV, so the permittivity is a rough one, from a coarse k-mesh that avoids the points of high symmetry.", "Where Cu has a partly filled d or f shell, its levels are less sure, since r²SCAN misplaces such a shell.", "Each charge's spin was chosen at a k-point that splits degenerate levels, and in PBEsol unless another came close there, so a higher one may be the true one. Only the nearest neighbours are listed, so longer bonds may be left out.", "The remaining notes are on the crystal's structure and ground state.", "r²SCAN puts Cu's and Ag's filled d levels too high, so such a compound's gap is typically 0.6 to 1.1 eV too narrow, and can close."], "caution": "Some of these results are doubtful; see the notes after them.", "values": {"host_band_gap_eV": 1.19, "stable_charges": null, "transition_levels": [{"charges": "0/-1", "above_valence_band_eV": null, "below_conduction_band_eV": null}], "formation_energy_with_fermi_level_at_valence_band_top_eV": {"0": null, "-1": null, "-3": 4.84}, "formation_energy_with_fermi_level_in_mid_gap_eV": null, "growth_for_these_energies": {"favours_the_defect": "most", "chemical_potentials_from_elements_at_0_K_eV": {"Cu": -0.43, "Ge": -0.24}, "in_equilibrium_with": ["elemental Hg", "solid GeS₂ from the Materials Project", "solid HgS from the Materials Project", "solid Cu₅Ge₂S₇ (structure by analogy)"]}, "unpaired_electrons": {"-1": 2}}, "structure": {"cell": {"a": 7.704, "b": 6.544, "c": 6.316}, "sites": [["Cu", "4b", 0.2495, 0.1698, 0], ["Hg", "2a", 0, 0.3448, 0.4947], ["Ge", "2a", 0, 0.6776, 0.0033], ["S", "2a", 0, 0.3432, 0.091], ["S", "2a", 0, 0.7088, 0.6479], ["S", "4b", 0.2297, 0.8446, 0.1382]], "relaxed_in": "r²SCAN", "starting_structure": "a calculated one from the Materials Project"}, "ground_state": {"method": "r²SCAN", "program": "our DFT code", "energy_above_hull_meV_per_atom": 1, "magnetic_order": "none"}, "notes_on_the_results": {"notes": ["Aligned by the mean electrostatic potential, HSE06's valence-band top lies 0.65 eV below r²SCAN's, and its conduction-band bottom 0.16 eV above r²SCAN's, whose gap is 0.38 eV with the supercell's settings. These values leave out spin–orbit coupling, which narrows the ground state's gap by 0.02 eV. Unless it is said below, a deep level stays put while those edges move, so its depth changes by that edge's shift.", "The level (0/−1) isn't given: a further hole may well be held like the one before it, but this method can't show how deeply. It isn't known whether the defect can turn positive.", "At a charge of −1, with two unpaired electrons, it has 4 S at 2.26 Å, where Ge had 4 S at 2.25 Å.", "These energies put the crystal 1 meV per atom above its competing phases of other formulas, which is within the functional's error, so it is taken as level with them, which narrows the chemical potentials' range or fixes them.", "This method gives each carrier all of its band edge's move from r²SCAN to HSE06, or none of it, though a carrier may really take a part. Carriers that several atoms near the defect share are given none, which may leave the calculated state too low at a charge of −1 and −2. Carriers in a wide orbital are given all of it, which raises the calculated state by 2.6 eV at a charge of +1, and may be too much. So the energy at a charge of +1, −1 or −2 turns on that, and isn't settled. That leaves the list of stable charges, the formation energy in mid-gap and the level (0/−1) unsettled.", "These further numbers aren't settled. By r²SCAN's own states, at +1, 0, −1, −2 and −3, (0/−1) lies 0.51 eV inside the valence band. A carrier in a wide orbital is counted from its band edge there, and moves with it from r²SCAN to HSE06. The energy of so spread a hole depends on the cell. At its one k-point, the perfect crystal's highest filled level lies 0.14 eV below the valence-band top.", "These numbers aren't settled, and are only for information. The charges that came out stable are 0 and −1. With the Fermi level at the valence-band top, the formation energy came out at 3.20 eV at a charge of +1, 1.94 eV or less at 0, 1.99 eV at −1 and 3.20 eV at −2. A bound isn't a run's energy, but that of the next charge with a weakly bound carrier added. In mid-gap the formation energy came out at 1.40 eV.", "Another form of this crystal is 2 meV per atom lower, so this one may be unstable to a distortion that this supercell can't hold."]}, "run_times": {"this_property": ["Our DFT code, r²SCAN single point (16 atoms, 36 k-points): 14 s on 4 vCPUs (AMD EPYC).", "Our DFT code, HSE06 single point with band energies (16 atoms, 54 k-points, bands at 1 k-point): 3.7 min on 16 vCPUs (AMD EPYC).", "Our DFT code, r²SCAN single point with band energies (16 atoms, 64 k-points, bands at 4 k-points): 24 s on 4 vCPUs (AMD EPYC).", "Our DFT code, r²SCAN DFPT permittivity and Born charges with their ground state (16 atoms, 36 k-points): 5.1 min on 16 vCPUs (AMD EPYC).", "Our DFT code, r²SCAN DFPT Γ-point phonons with their ground state (16 atoms, 36 k-points): 39 min on 16 vCPUs (AMD EPYC).", "pydefect, finite-size charge corrections, 16 runs: 2 to 3 s each on 4 vCPUs, summing to 35 s.", "Its runs, timed or not, include those on the perfect crystal, and any on an element, but not those behind its hull of competing phases."]}}